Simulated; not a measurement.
{"formula": "Y2Ag5F12", "space_group": "C2/m", "property": "infrared spectrum", "method": {"name": "r²SCAN, from the harmonic vibrations at Γ and the Born charges, with those charges from Berry phases, and with the electronic permittivity in HSE06", "program": "dft", "known_error": "In our tests of r²SCAN on 200 measured infrared and Raman lines of 41 crystals, half of the frequencies were within 1.6% and nine in ten within 7%, soft ones worst, but no intensity was compared with a measurement; none of those tests was on a magnet."}, "notes": ["In our tests HSE06's electronic permittivity was 5% below the measured one in MnO, and 7 to 25% below PBEsol+U's in four oxides.", "By symmetry, the optical modes are 15Ag + 12Bg, seen in Raman spectra alone; and 11Au + 16Bu, seen in infrared spectra alone.", "Only a few kinds of bond are examined in naming a mode's motion, so it may also stretch others.", "The magnetic order has less symmetry than the atoms, and the modes are averaged over its domains, so any splitting that it causes is left out.", "The lines are at their harmonic, transverse frequencies, and a negative one is imaginary. Stability away from Γ wasn't calculated. Intensities are areas, averaged over directions and for a mole of the formula as it's written. A relative one has the largest as 100, and is null where symmetry forbids the line. Brackets give the direction of the field that is absorbed. Only the main shares of the kinetic energy are given.", "The remaining notes are on the crystal's structure and ground state.", "r²SCAN can choose the wrong magnetic order, or give one to a crystal that really has none."], "caution": "Some of these results are doubtful; see the notes after them.", "structure": {"cell": {"a": 10.252, "b": 6.998, "c": 8.342, "beta": 89.07}, "sites": [["Ag", "2a", 0, 0, 0], ["Ag", "4i", 0.2629, 0, 0.8428], ["Ag", "4i", 0.2975, 0, 0.1685], ["Y", "4h", 0, 0.2449, 0.5], ["F", "4i", 0.105, 0, 0.3979], ["F", "4i", 0.4021, 0, 0.6023], ["F", "8j", 0.126, 0.2191, 0.0837], ["F", "8j", 0.1352, 0.2292, 0.6928]], "relaxed_in": "r²SCAN", "starting_structure": "a calculated one from the Alexandria database"}, "values": {"infrared_active_lines": 27, "strongest_line_cm-1": null, "as_calculated_for_the_unstable_structure": {"strongest_line_cm-1": 415, "its_intensity_km_per_mol": 1194, "total_intensity_km_per_mol": 4758, "highest_polar_longitudinal_frequency_cm-1": 523, "lines": [{"frequency_cm-1": -51, "symmetry": "Bg", "relative_intensity": null, "raman_active": true, "kinetic_energy": "Y 59%, F 40%"}, {"frequency_cm-1": 30, "symmetry": "Bu (⊥ b)", "relative_intensity": 6, "raman_active": false, "kinetic_energy": "Ag 73%, F 24%"}, {"frequency_cm-1": 37, "symmetry": "Bg", "relative_intensity": null, "raman_active": true, "kinetic_energy": "Ag 78%, F 19%"}, {"frequency_cm-1": 38, "symmetry": "Ag", "relative_intensity": null, "raman_active": true, "kinetic_energy": "Ag 97%"}, {"frequency_cm-1": 47, "symmetry": "Ag", "relative_intensity": null, "raman_active": true, "kinetic_energy": "F 93%"}, {"frequency_cm-1": 51, "symmetry": "Bu (⊥ b)", "relative_intensity": 4, "raman_active": false, "kinetic_energy": "Ag 45%, F 31%, Y 24%"}, {"frequency_cm-1": 55, "symmetry": "Au (∥ b)", "relative_intensity": 0, "raman_active": false, "kinetic_energy": "Y 43%, F 30%, Ag 27%"}, {"frequency_cm-1": 62, "symmetry": "Ag", "relative_intensity": null, "raman_active": true, "kinetic_energy": "Ag 85%, F 15%"}, {"frequency_cm-1": 65, "symmetry": "Bg", "relative_intensity": null, "raman_active": true, "kinetic_energy": "F 63%, Y 29%"}, {"frequency_cm-1": 73, "symmetry": "Au (∥ b)", "relative_intensity": 0, "raman_active": false, "kinetic_energy": "F 51%, Ag 45%"}, {"frequency_cm-1": 76, "symmetry": "Bu (⊥ b)", "relative_intensity": 14, "raman_active": false, "kinetic_energy": "F 55%, Ag 39%"}, {"frequency_cm-1": 81, "symmetry": "Bg", "relative_intensity": null, "raman_active": true, "kinetic_energy": "F 58%, Ag 31%"}, {"frequency_cm-1": 83, "symmetry": "Ag", "relative_intensity": null, "raman_active": true, "kinetic_energy": "Ag 92%"}, {"frequency_cm-1": 86, "symmetry": "Bu (⊥ b)", "relative_intensity": 6, "raman_active": false, "kinetic_energy": "Ag 55%, F 37%"}, {"frequency_cm-1": 88, "symmetry": "Au (∥ b)", "relative_intensity": 0, "raman_active": false, "kinetic_energy": "F 75%, Ag 19%"}, {"frequency_cm-1": 99, "symmetry": "Bu (⊥ b)", "relative_intensity": 4, "raman_active": false, "kinetic_energy": "Ag 45%, F 42%"}, {"frequency_cm-1": 106, "symmetry": "Au (∥ b)", "relative_intensity": 0, "raman_active": false, "kinetic_energy": "F 53%, Ag 47%"}, {"frequency_cm-1": 108, "symmetry": "Ag", "relative_intensity": null, "raman_active": true, "kinetic_energy": "F 94%"}, {"frequency_cm-1": 120, "symmetry": "Bg", "relative_intensity": null, "raman_active": true, "kinetic_energy": "F 79%", "motion": "stretches Ag–F"}, {"frequency_cm-1": 121, "symmetry": "Bu (⊥ b)", "relative_intensity": 2, "raman_active": false, "kinetic_energy": "Ag 70%, F 29%"}, {"frequency_cm-1": 123, "symmetry": "Bu (⊥ b)", "relative_intensity": 6, "raman_active": false, "kinetic_energy": "Ag 54%, F 28%, Y 18%"}, {"frequency_cm-1": 124, "symmetry": "Au (∥ b)", "relative_intensity": 0, "raman_active": false, "kinetic_energy": "F 62%, Ag 38%"}, {"frequency_cm-1": 128, "symmetry": "Ag", "relative_intensity": null, "raman_active": true, "kinetic_energy": "F 66%, Ag 34%"}, {"frequency_cm-1": 141, "symmetry": "Ag", "relative_intensity": null, "raman_active": true, "kinetic_energy": "Ag 63%, F 37%"}, {"frequency_cm-1": 142, "symmetry": "Bu (⊥ b)", "relative_intensity": 2, "raman_active": false, "kinetic_energy": "F 61%, Ag 36%"}, {"frequency_cm-1": 144, "symmetry": "Bg", "relative_intensity": null, "raman_active": true, "kinetic_energy": "Ag 44%, F 33%, Y 23%"}, {"frequency_cm-1": 151, "symmetry": "Bg", "relative_intensity": null, "raman_active": true, "kinetic_energy": "F 78%"}, {"frequency_cm-1": 161, "symmetry": "Bu (⊥ b)", "relative_intensity": 1, "raman_active": false, "kinetic_energy": "F 67%, Ag 27%"}, {"frequency_cm-1": 175, "symmetry": "Au (∥ b)", "relative_intensity": 12, "raman_active": false, "kinetic_energy": "F 68%, Ag 31%", "motion": "stretches Ag–F"}, {"frequency_cm-1": 189, "symmetry": "Ag", "relative_intensity": null, "raman_active": true, "kinetic_energy": "F 98%"}, {"frequency_cm-1": 196, "symmetry": "Bu (⊥ b)", "relative_intensity": 12, "raman_active": false, "kinetic_energy": "F 72%, Y 22%"}, {"frequency_cm-1": 199, "symmetry": "Ag", "relative_intensity": null, "raman_active": true, "kinetic_energy": "F 93%", "motion": "stretches Ag–F"}, {"frequency_cm-1": 209, "symmetry": "Bu (⊥ b)", "relative_intensity": 13, "raman_active": false, "kinetic_energy": "F 90%", "motion": "stretches Ag–F"}, {"frequency_cm-1": 217, "symmetry": "Bg", "relative_intensity": null, "raman_active": true, "kinetic_energy": "F 71%, Ag 22%", "motion": "stretches Ag–F"}, {"frequency_cm-1": 220, "symmetry": "Au (∥ b)", "relative_intensity": 19, "raman_active": false, "kinetic_energy": "F 85%", "motion": "stretches Ag–F"}, {"frequency_cm-1": 229, "symmetry": "Ag", "relative_intensity": null, "raman_active": true, "kinetic_energy": "F 70%, Y 21%", "motion": "stretches Ag–F"}, {"frequency_cm-1": 267, "symmetry": "Bu (⊥ b)", "relative_intensity": 3, "raman_active": false, "kinetic_energy": "F 93%", "motion": "stretches Ag–F"}, {"frequency_cm-1": 271, "symmetry": "Bg", "relative_intensity": null, "raman_active": true, "kinetic_energy": "F 97%", "motion": "stretches Ag–F"}, {"frequency_cm-1": 274, "symmetry": "Ag", "relative_intensity": null, "raman_active": true, "kinetic_energy": "F 54%, Y 45%"}, {"frequency_cm-1": 324, "symmetry": "Ag", "relative_intensity": null, "raman_active": true, "kinetic_energy": "F 99%", "motion": "stretches Ag–F"}, {"frequency_cm-1": 325, "symmetry": "Bu (⊥ b)", "relative_intensity": 5, "raman_active": false, "kinetic_energy": "F 97%", "motion": "stretches Ag–F and Y–F"}, {"frequency_cm-1": 331, "symmetry": "Bg", "relative_intensity": null, "raman_active": true, "kinetic_energy": "F 88%", "motion": "stretches Y–F"}, {"frequency_cm-1": 343, "symmetry": "Au (∥ b)", "relative_intensity": 80, "raman_active": false, "kinetic_energy": "F 76%, Y 23%", "motion": "stretches Y–F"}, {"frequency_cm-1": 351, "symmetry": "Bg", "relative_intensity": null, "raman_active": true, "kinetic_energy": "F 99%", "motion": "stretches Y–F"}, {"frequency_cm-1": 356, "symmetry": "Bu (⊥ b)", "relative_intensity": 29, "raman_active": false, "kinetic_energy": "F 75%, Y 23%", "motion": "stretches Y–F"}, {"frequency_cm-1": 357, "symmetry": "Au (∥ b)", "relative_intensity": 2, "raman_active": false, "kinetic_energy": "F 88%", "motion": "stretches Ag–F and Y–F"}, {"frequency_cm-1": 374, "symmetry": "Au (∥ b)", "relative_intensity": 20, "raman_active": false, "kinetic_energy": "F 89%", "motion": "stretches Ag–F"}, {"frequency_cm-1": 380, "symmetry": "Bu (⊥ b)", "relative_intensity": 53, "raman_active": false, "kinetic_energy": "F 79%, Ag 16%", "motion": "stretches Ag–F"}, {"frequency_cm-1": 381, "symmetry": "Ag", "relative_intensity": null, "raman_active": true, "kinetic_energy": "F 97%", "motion": "stretches Y–F"}, {"frequency_cm-1": 391, "symmetry": "Bg", "relative_intensity": null, "raman_active": true, "kinetic_energy": "F 76%, Y 24%", "motion": "stretches Y–F"}, {"frequency_cm-1": 408, "symmetry": "Ag", "relative_intensity": null, "raman_active": true, "kinetic_energy": "F 74%, Y 25%", "motion": "stretches Y–F"}, {"frequency_cm-1": 415, "symmetry": "Bu (⊥ b)", "relative_intensity": 100, "raman_active": false, "kinetic_energy": "F 74%, Y 24%", "motion": "stretches Y–F and Ag–F"}, {"frequency_cm-1": 466, "symmetry": "Au (∥ b)", "relative_intensity": 0, "raman_active": false, "kinetic_energy": "F 99%", "motion": "stretches Y–F"}, {"frequency_cm-1": 467, "symmetry": "Ag", "relative_intensity": null, "raman_active": true, "kinetic_energy": "F 99%", "motion": "stretches Y–F and Ag–F"}]}}, "ground_state": {"method": "r²SCAN", "program": "dft", "energy_above_hull_meV_per_atom": 125, "magnetic_order": "antiferromagnetic"}, "notes_on_the_results": {"notes": ["The second strongest line, at 343 cm⁻¹, is 80% as strong as the strongest, so a small error could make them change places. No line or strength counts as a value, since the structure is unstable.", "The Born charges, as means over directions and each element's atoms, are 1.39 for Ag, 3.91 for Y and −1.23 for F. A line's dipole needn't follow from the mean Born charges, since their principal values run from 0.83 to 2.64 for Ag, from 2.94 to 4.74 for Y and from −2.40 to −0.63 for F.", "An imaginary frequency means that in r²SCAN the crystal would distort along that vibration. Moving the atoms along the vibration at 51i cm⁻¹ would lower the space group to P-1.", "The remaining notes are on the crystal's structure and ground state.", "Without a U, the gap in r²SCAN of a compound with moments on an open d shell can be several times too narrow."]}, "run_times": {"this_property": ["r²SCAN finite-difference Γ-point phonons with their ground state (38 atoms, 72 k-points, spin-polarised): 3.4 h on 16 vCPUs (Intel Xeon).", "r²SCAN single point with Berry-phase polarisation, 58 runs (38 atoms, 120 k-points, spin-polarised): 1.8 to 8.5 min each on 16 vCPUs, summing to 4.1 h.", "HSE06 single point (38 atoms, 16 k-points, spin-polarised): 3.1 min on 16 vCPUs (Intel Xeon).", "HSE06 DFPT permittivity and Born charges with their ground state (38 atoms, 16 k-points, further k-points of its own for the field's response, spin-polarised): 69 min on 32 vCPUs (Intel Xeon).", "Together these used 158 vCPU-hours."]}}